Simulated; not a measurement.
{"formula": "Hf2NiRuSb2", "space_group": "I-42d", "property": "refractive index and optical absorption", "method": {"name": "r²SCAN by independent particles, moved to HSE06's gap, without excitons, local fields, phonons or spin–orbit coupling", "program": "dft", "known_error": "In our tests on 54 crystals with direct gaps over 1.2 eV, it missed the refractive index measured below the gap by 3% on average, while Abbe numbers were about a quarter too high, and absorption near the edge was often only half the measured."}, "notes": ["If p, d or f levels of Sb form a band edge, spin–orbit coupling mixes them, which can brighten a weak or forbidden transition, though not one that parity forbids, and can shrink the spread between polarisations.", "The onsets share the error of HSE06's gap. In our tests on eight compounds of Cr, Fe, Co or Ni without moments, HSE06's gap was always wider than the measured one, by 0.5 to 2.3 eV, about as much as it lay above plain r²SCAN's."], "caution": "Some of these results are doubtful; see the notes after them.", "structure": {"cell": {"a": 6.184, "c": 12.343}, "sites": [["Hf", "8d", 0.2479, 0.25, 0.125], ["Ni", "4a", 0, 0, 0], ["Ru", "4b", 0, 0, 0.5], ["Sb", "8d", 0.7551, 0.25, 0.125]], "relaxed_in": "r²SCAN", "starting_structure": "a calculated one from the Open Quantum Materials Database"}, "values": {"refractive_index_at_long_wavelengths": 4.03, "electronic_permittivity": 16.3, "refractive_index_at_589_nm": 5.01, "refractive_index_at_589_nm_by_polarisation": {"across c": 4.9, "along c": 5.23}, "birefringence_at_long_wavelengths": 0.014, "birefringence_at_589_nm": 0.326, "abbe_number": null, "onset_of_direct_absorption_at_1_per_μm_eV": 1.47, "onset_above_band_gap_eV": 0.7, "onset_of_direct_absorption_at_10_per_μm_eV": 1.88, "direct_absorption_at_589_nm_per_μm": 17, "efficiency_of_an_ideal_solar_cell_0.5_μm_thick_by_direct_absorption_percent": 14.2}, "ground_state": {"method": "r²SCAN", "program": "dft", "energy_above_hull_meV_per_atom": 0, "magnetic_order": "none"}, "notes_on_the_results": {"notes": ["Every transition is moved up by 0.22 eV, which makes the least direct gap 1.10 eV, as in HSE06. The band gap in HSE06 is 0.76 eV, and without phonons nothing is absorbed between the two.", "The transition across r²SCAN's least direct gap, at Γ, is forbidden or nearly so: its Kane energy 2|p|²/m is under 0.01 eV. The first transition at that point whose mean Kane energy is 1 eV or more lies 1.04 eV higher.", "Direct absorption that is under 1 per μm, but can still matter in a thick piece, begins at the least direct gap of 1.10 eV.", "Some polarisation reaches 1 per μm at 1.41 eV, and at 1.59 eV all of them do, a spread of 0.18 eV. By axis, it is first reached at 1.41 eV across c and 1.59 eV along c.", "Up to 8 eV, the mean ε₂, smoothed by 0.1 eV, has a peak of 24 at 2.8 eV.", "Light of 589 nm lies above the direct gap, so the index there is the real part of a complex one, which we haven't tested and which can change fast with the wavelength. The mean index rises by 0.4662 from 656 to 486 nm, for an Abbe number of 8.6, which doesn't count, since the crystal absorbs at or near those wavelengths.", "Sunlight (AM1.5G) offers 56.9 mA/cm² above the band gap of 0.76 eV, of which a film 500 nm thick on a mirror, with no reflection at its front, absorbs 33.0 by direct transitions. With only the radiative loss of a perfect absorber with that gap, a film's efficiency would be 14.2%. With so indirect a gap a real film also absorbs with a phonon's help, as silicon does, and could be far more efficient.", "The remaining notes are on the crystal's structure and ground state.", "Without spin–orbit coupling, a narrow gap in r²SCAN of a compound of Sb, Te, Hg or Tl can be too wide as well as too narrow."]}, "run_times": {"this_property": ["HSE06 single point with band energies (12 atoms, 75 k-points, bands at 6 k-points): 86 s on 16 vCPUs (AMD EPYC).", "r²SCAN single point with independent-particle optics, 2 runs (12 atoms, 147 k-points): 46 s (1 k-point for the optics, 58 empty bands) and 14 min (86 empty bands, k·p interpolation between the k-points) on 4 vCPUs (AMD EPYC).", "Together these used 82 vCPU-minutes."]}}